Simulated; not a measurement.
{"formula": "Ca5Ir2Zn5", "space_group": "C2/m", "property": "Mössbauer parameters", "of": {"nucleus": "193Ir"}, "method": {"name": "r²SCAN", "program": "dft", "known_error": "These runs use's own PAW data, which differ from the ground state's."}, "notes": ["Spin–orbit coupling is left out, which can move the gradients at and beside Ir. In our tests it moved some heavy elements' by next to nothing, and Bi's in Bi₂Se₃ by over half."], "structure": {"cell": {"a": 15.506, "b": 4.165, "c": 11.461, "beta": 130.87}, "sites": [["Ca", "2a", 0, 0, 0], ["Ca", "4i", 0.2969, 0, 0.4195], ["Ca", "4i", 0.3818, 0, 0.181], ["Ir", "4i", 0.3913, 0, 0.7448], ["Zn", "2c", 0, 0, 0.5], ["Zn", "4i", 0.0634, 0, 0.326], ["Zn", "4i", 0.2862, 0, 0.8371]], "relaxed_in": "r²SCAN", "starting_structure": "a calculated one from the Alexandria database"}, "values": {"sites": {"Ir": {"isomer_shift_mm_per_s": 1.62, "quadrupole_splitting_mm_per_s": 2.41, "Vzz_1e21_V_per_m2": 15.2, "asymmetry": 0.42, "Vzz_axis": "at 88° to its shortest bond (to Zn)"}}}, "ground_state": {"method": "r²SCAN", "program": "dft", "energy_above_hull_meV_per_atom": 79, "magnetic_order": "none"}, "notes_on_the_results": {"notes": ["The parameters are for atoms at rest. Velocities are for the γ ray of 73 keV. The splitting has the sign of eQVzz, for the ground level's tabulated quadrupole moment Q of +751 mb (Stone, IAEA, INDC(NDS)-0833, 2021).", "By Löwdin's projections in the DFT code, Ir's d orbitals hold 8.53 electrons, and dxy + dx²−y² − (dxz + dyz)/2 − dz² is −0.07, with z along the axis of Vzz. These counts move charge from anions to cations, so they compare only between sites with like neighbours, and to about 0.03 electron. A positive imbalance makes Vzz more positive, but uneven p orbitals, which aren't counted, often outweigh it.", "The isomer shift is against Ir metal, from the density at the nucleus by a straight line that is fitted to the measured shifts of 7 sites. So few sites make the known error itself unsure, and five of them are complex ions, which we calculated in salts of our own choice."]}, "run_times": {"this_property": ["r²SCAN single point with electric field gradients (12 atoms, 756 k-points): 3.0 min on 4 vCPUs (Intel Xeon).", "r²SCAN single point with electric field gradients on a coarser k-mesh as a check (12 atoms, 375 k-points): 82 s on 4 vCPUs (Intel Xeon).", "r²SCAN single point (12 atoms, 375 k-points): 28 s on 16 vCPUs (AMD EPYC).", "Together these used 25 vCPU-minutes."]}}